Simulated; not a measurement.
{"formula": "SrAlSi5O2N7", "space_group": "P1", "property": "Raman spectrum", "method": {"name": "harmonic modes at Γ, from force constants, Born charges and Raman tensors by perturbation theory in r²SCAN, with Placzek's formula for a powder's areas at 532 nm and 300 K, off resonance", "program": "The DFT code, with our own scripts for the modes, their symmetries and their areas", "known_error": "In our tests on 40 insulators, half of 110 measured Raman lines were met within 1.4%, and nine in ten within 7%; the line of largest area was the one that is measured strongest in 8 of 10 crystals (whose spectra we took from memory), and no efficiency was set against a measured one."}, "notes": ["Strongest means of largest area. Widths aren't calculated, and a narrow line may stand taller.", "Only a few kinds of bond are examined in naming a mode's motion, so it may also stretch others.", "Stability away from Γ wasn't calculated.", "The remaining notes are on the crystal's structure and ground state.", "The gap in r²SCAN is typically 20 to 30% too narrow, by our tests."], "caution": "Some of these results are doubtful; see the notes after them.", "values": {"lines_allowed_by_symmetry": 45, "strongest_line_cm-1": 58, "strongest_line_percent_of_area": 20, "strongest_line_efficiency_1e-9_per_cm_per_sr": 29, "total_efficiency_1e-9_per_cm_per_sr": 140, "lines": [{"frequency_cm-1": 58, "symmetry": "A", "area_percent_of_strongest": 100, "kinetic_energy_and_motion": "Sr 75%"}, {"frequency_cm-1": 81, "symmetry": "A", "area_percent_of_strongest": 82, "kinetic_energy_and_motion": "Sr 76%"}, {"frequency_cm-1": 111, "symmetry": "A", "area_percent_of_strongest": 76, "kinetic_energy_and_motion": "Sr 72%"}, {"frequency_cm-1": 170, "symmetry": "A", "area_percent_of_strongest": 34, "kinetic_energy_and_motion": "N 48%, O 38%"}, {"frequency_cm-1": 220, "symmetry": "A", "area_percent_of_strongest": 6, "kinetic_energy_and_motion": "O 56%, N 37%"}, {"frequency_cm-1": 245, "symmetry": "A", "area_percent_of_strongest": 17, "kinetic_energy_and_motion": "O 70%, N 22%"}, {"frequency_cm-1": 262, "symmetry": "A", "area_percent_of_strongest": 12, "kinetic_energy_and_motion": "N 77%"}, {"frequency_cm-1": 275, "symmetry": "A", "area_percent_of_strongest": 12, "kinetic_energy_and_motion": "N 76%"}, {"frequency_cm-1": 317, "symmetry": "A", "area_percent_of_strongest": 1, "kinetic_energy_and_motion": "Si 43%, Al 32%, N 18%"}, {"frequency_cm-1": 322, "symmetry": "A", "area_percent_of_strongest": 5, "kinetic_energy_and_motion": "Si 31%, Al 31%, N 20%"}, {"frequency_cm-1": 330, "symmetry": "A", "area_percent_of_strongest": 2, "kinetic_energy_and_motion": "Si 61%, N 32%"}, {"frequency_cm-1": 335, "symmetry": "A", "area_percent_of_strongest": 7, "kinetic_energy_and_motion": "O 52%, Si 32%, N 15%"}, {"frequency_cm-1": 343, "symmetry": "A", "area_percent_of_strongest": 4, "kinetic_energy_and_motion": "Si 53%, N 29%"}, {"frequency_cm-1": 361, "symmetry": "A", "area_percent_of_strongest": 4, "kinetic_energy_and_motion": "Si 36%, N 32%, Al 20%"}, {"frequency_cm-1": 379, "symmetry": "A", "area_percent_of_strongest": "<1", "kinetic_energy_and_motion": "N 67%, Si 21%"}, {"frequency_cm-1": 398, "symmetry": "A", "area_percent_of_strongest": 7, "kinetic_energy_and_motion": "Si 49%, N 31%"}, {"frequency_cm-1": 414, "symmetry": "A", "area_percent_of_strongest": 3, "kinetic_energy_and_motion": "N 49%, O 30%, Si 19%"}, {"frequency_cm-1": 438, "symmetry": "A", "area_percent_of_strongest": 6, "kinetic_energy_and_motion": "N 70%, Si 16%"}, {"frequency_cm-1": 447, "symmetry": "A", "area_percent_of_strongest": 3, "kinetic_energy_and_motion": "N 47%, Si 30%, Al 17%"}, {"frequency_cm-1": 479, "symmetry": "A", "area_percent_of_strongest": 3, "kinetic_energy_and_motion": "Si 52%, N 35%"}, {"frequency_cm-1": 484, "symmetry": "A", "area_percent_of_strongest": 5, "kinetic_energy_and_motion": "Si 49%, N 32%"}, {"frequency_cm-1": 506, "symmetry": "A", "area_percent_of_strongest": 6, "kinetic_energy_and_motion": "N 44%, Si 44%"}, {"frequency_cm-1": 519, "symmetry": "A", "area_percent_of_strongest": 5, "kinetic_energy_and_motion": "Si 68%, N 24%"}, {"frequency_cm-1": 579, "symmetry": "A", "area_percent_of_strongest": 7, "kinetic_energy_and_motion": "Si 42%, N 28%, Al 24%"}, {"frequency_cm-1": 606, "symmetry": "A", "area_percent_of_strongest": 7, "kinetic_energy_and_motion": "Si 40%, N 33%"}, {"frequency_cm-1": 627, "symmetry": "A", "area_percent_of_strongest": 3, "kinetic_energy_and_motion": "Si 64%, Al 17%"}, {"frequency_cm-1": 644, "symmetry": "A", "area_percent_of_strongest": 2, "kinetic_energy_and_motion": "Si 67%, Al 17%"}, {"frequency_cm-1": 680, "symmetry": "A", "area_percent_of_strongest": 6, "kinetic_energy_and_motion": "Si 88%"}, {"frequency_cm-1": 688, "symmetry": "A", "area_percent_of_strongest": 4, "kinetic_energy_and_motion": "Si 57%, N 39%"}, {"frequency_cm-1": 722, "symmetry": "A", "area_percent_of_strongest": 19, "kinetic_energy_and_motion": "Si 66%, N 21%"}, {"frequency_cm-1": 826, "symmetry": "A", "area_percent_of_strongest": 3, "kinetic_energy_and_motion": "N 74%, Si 23%; stretches Si–N"}, {"frequency_cm-1": 839, "symmetry": "A", "area_percent_of_strongest": 2, "kinetic_energy_and_motion": "N 81%; stretches Si–N"}, {"frequency_cm-1": 847, "symmetry": "A", "area_percent_of_strongest": 3, "kinetic_energy_and_motion": "N 72%, Si 24%; stretches Si–N"}, {"frequency_cm-1": 862, "symmetry": "A", "area_percent_of_strongest": 3, "kinetic_energy_and_motion": "N 67%, Si 29%; stretches Si–N"}, {"frequency_cm-1": 882, "symmetry": "A", "area_percent_of_strongest": 2, "kinetic_energy_and_motion": "N 69%, Si 22%; stretches Si–N"}, {"frequency_cm-1": 908, "symmetry": "A", "area_percent_of_strongest": 3, "kinetic_energy_and_motion": "O 41%, N 37%, Si 20%; stretches Si–N and Si–O"}, {"frequency_cm-1": 922, "symmetry": "A", "area_percent_of_strongest": 2, "kinetic_energy_and_motion": "N 78%, Si 17%; stretches Si–N"}, {"frequency_cm-1": 929, "symmetry": "A", "area_percent_of_strongest": 1, "kinetic_energy_and_motion": "N 78%, Si 17%; stretches Si–N"}, {"frequency_cm-1": 939, "symmetry": "A", "area_percent_of_strongest": 2, "kinetic_energy_and_motion": "N 80%; stretches Si–N"}, {"frequency_cm-1": 975, "symmetry": "A", "area_percent_of_strongest": 4, "kinetic_energy_and_motion": "N 75%, Si 18%; stretches Si–N"}, {"frequency_cm-1": 978, "symmetry": "A", "area_percent_of_strongest": 8, "kinetic_energy_and_motion": "N 82%, Si 15%; stretches Si–N"}, {"frequency_cm-1": 1000, "symmetry": "A", "area_percent_of_strongest": 5, "kinetic_energy_and_motion": "N 64%, Si 19%, O 17%; stretches Si–N"}, {"frequency_cm-1": 1013, "symmetry": "A", "area_percent_of_strongest": 7, "kinetic_energy_and_motion": "N 81%, Si 17%; stretches Si–N"}, {"frequency_cm-1": 1106, "symmetry": "A", "area_percent_of_strongest": 3, "kinetic_energy_and_motion": "N 67%, Si 18%; stretches Si–N"}, {"frequency_cm-1": 1137, "symmetry": "A", "area_percent_of_strongest": "<1", "kinetic_energy_and_motion": "O 50%, N 33%, Si 16%; stretches Si–O"}], "optical_modes_by_where_symmetry_allows_them": {"Raman and infrared": "45A"}, "mean_electronic_permittivity": 3.61}, "structure": {"cell": {"a": 4.897, "b": 6.782, "c": 6.814, "alpha": 74.94, "beta": 69.41, "gamma": 68.91}, "sites": [["Sr", "1a", 0, 0, 0], ["Al", "1a", 0.5637, 0.4952, 0.1316], ["Si", "1a", 0.065, 0.2982, 0.3182], ["Si", "1a", 0.2277, 0.8231, 0.4648], ["Si", "1a", 0.2449, 0.4329, 0.8385], ["Si", "1a", 0.5581, 0.1079, 0.518], ["Si", "1a", 0.7322, 0.624, 0.6439], ["O", "1a", 0.3531, 0.7394, 0.2334], ["O", "1a", 0.8157, 0.4651, 0.4758], ["N", "1a", 0.0548, 0.651, 0.6694], ["N", "1a", 0.3768, 0.193, 0.754], ["N", "1a", 0.4328, 0.2638, 0.3018], ["N", "1a", 0.5072, 0.5268, 0.8728], ["N", "1a", 0.5132, 0.8595, 0.5328], ["N", "1a", 0.958, 0.0652, 0.4276], ["N", "1a", 0.9814, 0.4039, 0.0828]], "relaxed_in": "r²SCAN", "starting_structure": "a calculated one from the Materials Project"}, "ground_state": {"method": "r²SCAN", "program": "dft", "energy_above_hull_meV_per_atom": 21, "magnetic_order": "none"}, "notes_on_the_results": {"notes": ["The line at 81 cm⁻¹ is 82% as strong as the strongest, so a small error could make them change places.", "In the vibration at 58 cm⁻¹, with the largest move of an atom taken as 0.1 Å, the first-order changes of length include −0.02 to +0.08 Å for Sr–N (2.52 to 2.98 Å long, and changing most at 2.90) and −0.05 Å for Sr–O (2.63 Å long).", "Polar modes are given at their transverse frequencies, with only the Raman area that is scattered within about 15 cm⁻¹ of those. Their longitudinal and oblique waves scatter at other frequencies, up to 1193 cm⁻¹, and are left out of the lines, the total and the shares."]}, "run_times": {"this_property": ["r²SCAN DFPT Γ-point phonons, permittivity and Born charges with their ground state (16 atoms, 60 k-points, further k-points of its own for the field's response): 53 s on 16 vCPUs (Intel Xeon).", "r²SCAN DFPT Raman tensors and χ⁽²⁾ with their ground state (16 atoms, 36 k-points, further k-points of its own for the field's response): 65 s on 16 vCPUs (Intel Xeon).", "Together these used 31 vCPU-minutes."]}}